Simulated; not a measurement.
{"formula": "Sc4Mg3Fe", "space_group": "P4/mmm", "property": "Bader charges", "method": {"name": "r²SCAN, with Bader's analysis of the density", "program": "our DFT code", "known_error": "In our tests on over 100 crystals, our DFT code's and VASP's mean charges of an element differed by 0.01 e in the median, and by about 0.3 e at most, in perchlorates, where our DFT code's match a calculation with all the electrons."}, "notes": ["Sites are numbered by element in the order of the structure's list, and are given only where an element's atoms differ by 0.05 e or more.", "A Bader charge is not an oxidation state: in a salt it's usually smaller, and in an alloy it also counts how the atoms share the space.", "Our own script averages the atoms' charges, and gives any maximum of the density on a bond between two like atoms of a non-metal or metalloid to those atoms.", "Electrons between the atoms, as in an electride, count as an atom's unless the density has a maximum there.", "The remaining notes are on the crystal's structure and ground state.", "r²SCAN puts the magnetic metals Cr, Fe and Co too low in energy beside many of their compounds, so one that has been made can seem unstable, most of all where that element is among its competing phases.", "r²SCAN can give a metal moments that are too large, or that the real one lacks, and can choose the wrong order."], "caution": "The crystal's structure or ground state is in some doubt; see the notes after the results.", "values": {"mean_charges_e": {"Sc": 0.98, "Mg": -0.51, "Fe": -2.42}, "charges_of_unlike_sites_e": {"Sc1": 0.75, "Sc2": 1.22, "Mg1": -0.75, "Mg2": -0.38}, "mean_basin_volumes_Å3": {"Sc": 16.8, "Mg": 25.5, "Fe": 30.3}}, "structure": {"cell": {"a": 3.25, "c": 16.458}, "sites": [["Sc", "2g", 0, 0, 0.1354], ["Sc", "2g", 0, 0, 0.4079], ["Mg", "1c", 0.5, 0.5, 0], ["Mg", "2h", 0.5, 0.5, 0.2687], ["Fe", "1d", 0.5, 0.5, 0.5]], "relaxed_in": "r²SCAN", "starting_structure": "a calculated one from the Alexandria database"}, "ground_state": {"method": "r²SCAN", "program": "our DFT code", "energy_above_hull_meV_per_atom": 37, "magnetic_order": "antiferromagnetic", "kind_of_order_is_decided_in_this_method": false}, "notes_on_the_results": {"notes": ["The remaining notes are on the crystal's structure and ground state.", "The magnetic order is undecided, since the lowest states are too close to rank with confidence."]}, "run_times": {"this_property": ["Our DFT code, r²SCAN single point with Bader charges (16 atoms, 242 k-points, spin-polarised): 59 s on 16 vCPUs (AMD EPYC)."]}}